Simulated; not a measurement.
{"material": "amorphous SiO₂/largely crystalline HfO₂ with an oxide layer of 75% Ga and 25% W", "family": "dipole layers between amorphous silica and largely crystalline hafnia", "design": {"dopant": "W", "codopant": "Ga", "share": 75}, "added_cations_1e14_per_cm2": {"Ga": 5.44, "W": 1.81}, "method": "Learned potentials made this structure. NEP89 quenched the two films, and PET-MAD relaxed them, and then, with every mass set to 25 u, melted the middle of the stack at 5000 K, held it at 3200 K for 4.5 ps, cooled it to 1400 K in 9 ps and then to 100 K, and relaxed it. r²SCAN at 500 eV (PAW, Γ point, dipole correction) then relaxed it for up to 12 steps, towards 0.12 eV/Å. Atoms tagged 0 stayed where the potentials put them, and those tagged 2 moved as one body. The undoped stacks' and crystalline oxides' values were calculated beforehand in the DFT code, with the same PAW files. A threshold shift is the vacuum step of a blank, which is the same stack with a layer of HfO₂, less this stack's.", "check_against_measurements": "This method missed its check: for six elements, differences between mean shifts were 0.32 V off, where 0.25 was allowed and predicting no change gives 0.44. That supports a large change's direction, and not its size. The other quantities are unchecked. No measured shift was compared for Ga. No measured shift was compared for W.", "limits": "There is no silicon channel, gate metal or fixed charge, and the layer was put at the interface by hand. The potentials have no explicit long-range electrostatics. PET-MAD's energies favour large dipoles more than r²SCAN's do, so it probably exaggerates differences between layers. The slab's free faces can set its gap. The melt's height is fixed by an assumed volume for each oxide, which the added thickness mostly repeats.", "note": "This is one small glass. Its step scatters from glass to glass by 0.6 to 1.2 V, depending on the layer, so only the mean of many is a prediction. A state's shares are as the DFT code divides it among the atoms, and another division would give other shares.", "zero_of_the_shifts": "The blank only adds HfO₂ to HfO₂, which should shift nothing, yet its vacuum step lies 0.26 ± 0.05 V from that of the stack with no layer, for an unknown cause. So the zero of these shifts is unsure by about that much, and those from the blank were mostly more negative than the measured ones.", "threshold_shift_of_all_cells_V": {"mean": 0.185, "standard_error": 0.071, "cells": 127, "mean_from_the_stack_with_no_layer": 0.453}, "r2SCAN": {"vacuum_step_hafnia_less_silica_eV": -1.156, "slab_gap_eV": 3.088, "highest_filled_state_shares": {"O": 0.95, "Si": 0.0, "Hf": 0.04, "Ga": 0.0, "W": 0.0}, "lowest_empty_state_shares": {"O": 0.4, "Si": 0.01, "Hf": 0.03, "Ga": 0.03, "W": 0.52}, "threshold_shift_V": -0.403, "largest_force_left_eV_per_angstrom": 0.056, "dopants": {"Ga": {"effective_coordination_number": 3.87, "oxygen_bond_angstrom": 1.857, "share_of_its_oxygens_on_Si": 0.29, "share_of_its_oxygens_on_Hf": 0.67}, "W": {"effective_coordination_number": 4.62, "oxygen_bond_angstrom": 1.83, "share_of_its_oxygens_on_Si": 0.1, "share_of_its_oxygens_on_Hf": 0.7}}, "Si_O_Si_bridges": 42, "oxygens_on_one_Si": 12, "O_O_bonds": 0}, "structure_from_the_learned_potentials": {"cell_angstrom": [10.5, 10.5, 29.0], "elements": "O O Si O O O O Si Si O O Si O O O Si O O Si Si Si O O Si O O O Si O O Si Si O O O O O Si Si O O O Si Si O O Si O O Si O O O O O O O O O Si O Si Si O O O O Si Si O O Si O Hf O Hf O Hf Hf O O Hf Hf O O O O Hf O O O O O O O Hf O Hf O Hf O Hf O O Hf O O Hf O O O Hf O Hf O O O O O Hf O O O Hf O O O O Hf Hf O Hf Hf Hf O O O Hf O O O O O Hf O O O O O O Ga O Ga Ga O W O O O Ga W Ga O O Ga O O", "tags": "01110100010100111001001000001100110001001010111011101010000110101111011111221112112122221122211211111212211122222222111112111212122112122221122211111111111111111111111", "positions_angstrom": [[2.293, 9.936, 7.109], [7.58, 0.525, 10.057], [3.847, 6.919, 10.879], [3.602, 3.793, 10.868], [10.026, 10.475, 7.314], [8.102, 3.797, 18.197], [7.614, 9.796, 6.006], [3.198, 8.731, 6.515], [0.568, 2.601, 8.582], [2.145, 2.408, 14.886], [9.346, 1.275, 5.218], [3.665, 9.869, 11.215], [1.461, 1.271, 8.59], [9.196, 4.045, 5.349], [5.744, 2.791, 11.834], [6.706, 6.078, 9.718], [3.662, 6.524, 12.438], [6.15, 9.936, 8.161], [1.002, 10.329, 8.009], [7.156, 3.611, 11.755], [3.392, 6.002, 7.391], [3.493, 7.612, 7.668], [7.628, 4.034, 13.254], [0.441, 7.893, 5.715], [5.853, 1.203, 6.2], [0.282, 7.858, 7.356], [1.754, 5.787, 7.458], [6.083, 5.442, 6.657], [8.019, 7.038, 10.022], [4.761, 0.256, 10.314], [0.398, 6.431, 8.167], [9.341, 2.633, 6.138], [7.085, 4.653, 10.483], [3.221, 1.677, 12.276], [2.081, 8.043, 5.443], [0.166, 2.857, 7.04], [4.703, 9.292, 6.033], [2.862, 4.509, 9.648], [6.062, 10.117, 6.545], [10.09, 9.16, 5.134], [3.55, 6.679, 14.967], [6.029, 2.026, 8.66], [2.634, 6.551, 13.674], [9.2, 10.286, 5.909], [0.824, 9.382, 9.293], [1.466, 3.768, 9.278], [0.52, 9.713, 10.83], [9.614, 5.577, 7.571], [10.048, 0.48, 11.098], [4.169, 2.977, 12.129], [9.67, 2.338, 9.378], [6.267, 6.156, 8.1], [2.685, 6.049, 10.139], [4.55, 5.86, 6.19], [1.991, 10.158, 11.444], [10.116, 6.56, 5.203], [7.469, 5.895, 5.884], [5.995, 3.833, 6.661], [8.076, 2.392, 7.118], [6.085, 0.542, 9.37], [3.577, 8.44, 10.459], [9.087, 5.544, 5.994], [8.889, 1.42, 10.468], [3.85, 4.76, 8.361], [10.098, 8.459, 11.325], [9.464, 6.09, 12.054], [5.375, 6.576, 10.487], [9.488, 7.046, 10.754], [6.465, 2.39, 7.143], [8.325, 2.477, 11.556], [0.133, 6.524, 9.721], [4.879, 9.234, 16.863], [6.353, 4.496, 20.268], [8.398, 0.432, 19.792], [4.682, 0.607, 21.857], [8.174, 1.869, 23.436], [9.869, 1.91, 19.52], [1.216, 5.86, 19.694], [4.773, 5.829, 16.24], [6.42, 3.02, 23.865], [1.334, 4.692, 18.088], [4.876, 6.036, 19.767], [9.92, 4.454, 22.334], [8.3, 0.733, 17.846], [4.681, 5.857, 21.852], [9.927, 0.578, 23.81], [1.171, 0.612, 21.852], [4.676, 7.116, 23.433], [6.186, 9.958, 16.237], [4.418, 9.746, 18.316], [9.93, 8.27, 23.863], [8.177, 8.585, 22.05], [4.679, 8.584, 22.044], [3.236, 7.138, 19.491], [1.189, 2.142, 17.743], [4.675, 1.869, 23.436], [8.758, 6.378, 17.729], [2.908, 3.551, 18.314], [8.252, 0.804, 14.03], [8.9, 2.663, 14.062], [6.496, 10.223, 20.199], [1.172, 1.869, 23.435], [7.877, 2.304, 16.039], [1.171, 3.336, 22.043], [1.173, 7.12, 23.43], [2.784, 9.938, 20.273], [1.452, 7.646, 13.451], [9.624, 2.442, 17.454], [6.431, 0.578, 23.808], [4.674, 3.331, 22.041], [2.924, 5.827, 23.795], [9.927, 9.706, 22.336], [8.17, 5.862, 21.853], [2.923, 4.45, 22.331], [8.172, 3.335, 22.045], [1.166, 5.86, 21.85], [5.67, 2.013, 18.616], [2.966, 4.609, 20.158], [0.751, 7.588, 19.01], [1.694, 0.648, 16.33], [6.616, 6.865, 19.398], [2.924, 8.267, 23.861], [2.956, 1.926, 19.63], [4.703, 0.651, 19.67], [9.91, 4.984, 20.193], [6.425, 5.827, 23.809], [5.556, 3.673, 16.031], [6.424, 8.268, 23.866], [8.05, 0.146, 15.858], [6.43, 9.702, 22.339], [8.182, 0.611, 21.854], [1.191, 0.863, 19.665], [7.995, 5.412, 19.59], [6.423, 4.454, 22.336], [5.013, 7.62, 16.996], [9.922, 3.021, 23.863], [2.924, 0.578, 23.803], [8.176, 7.117, 23.437], [2.923, 3.018, 23.861], [3.055, 4.345, 16.128], [9.999, 9.908, 20.2], [1.176, 8.586, 22.039], [9.921, 5.828, 23.805], [2.927, 9.702, 22.336], [9.622, 6.211, 14.963], [3.551, 9.61, 15.934], [6.787, 6.142, 15.634], [8.539, 8.589, 15.905], [10.193, 0.797, 16.113], [4.321, 9.539, 12.655], [1.609, 1.509, 13.169], [4.677, 1.234, 14.535], [2.266, 8.619, 19.036], [0.073, 6.457, 13.388], [1.548, 5.233, 13.845], [8.381, 6.83, 16.082], [0.116, 2.472, 13.128], [10.131, 3.588, 15.709], [4.089, 3.712, 13.624], [1.345, 4.074, 15.3], [4.122, 2.738, 15.289], [3.662, 10.112, 14.178], [1.559, 10.092, 18.044], [1.853, 0.038, 14.286], [6.679, 2.895, 17.415], [3.56, 1.883, 16.854], [4.554, 4.948, 18.073]]}, "structure_after_r2SCAN": {"cell_angstrom": [10.5, 10.5, 29.0], "elements": "O O Si O O O O Si Si O O Si O O O Si O O Si Si Si O O Si O O O Si O O Si Si O O O O O Si Si O O O Si Si O O Si O O Si O O O O O O O O O Si O Si Si O O O O Si Si O O Si O Hf O Hf O Hf Hf O O Hf Hf O O O O Hf O O O O O O O Hf O Hf O Hf O Hf O O Hf O O Hf O O O Hf O Hf O O O O O Hf O O O Hf O O O O Hf Hf O Hf Hf Hf O O O Hf O O O O O Hf O O O O O O Ga O Ga Ga O W O O O Ga W Ga O O Ga O O", "tags": "01110100010100111001001000001100110001001010111011101010000110101111011111221112112122221122211211111212211122222222111112111212122112122221122211111111111111111111111", "positions_angstrom": [[2.293, 9.936, 7.109], [7.602, 0.536, 10.051], [3.898, 6.985, 10.849], [3.611, 3.885, 10.872], [10.026, 10.475, 7.314], [8.293, 4.416, 18.274], [7.614, 9.796, 6.006], [3.198, 8.731, 6.515], [0.568, 2.601, 8.582], [2.257, 2.96, 15.005], [9.346, 1.275, 5.218], [3.685, 9.949, 11.239], [1.461, 1.271, 8.59], [9.196, 4.045, 5.349], [5.746, 2.902, 11.872], [6.743, 6.122, 9.704], [3.749, 6.644, 12.414], [6.15, 9.936, 8.161], [1.002, 10.329, 8.009], [7.166, 3.689, 11.722], [3.392, 6.002, 7.391], [3.493, 7.612, 7.668], [7.634, 4.261, 13.168], [0.441, 7.893, 5.715], [5.853, 1.203, 6.2], [0.282, 7.858, 7.356], [1.754, 5.787, 7.458], [6.083, 5.442, 6.657], [8.065, 7.062, 10.065], [4.79, 0.316, 10.335], [0.398, 6.431, 8.167], [9.341, 2.633, 6.138], [7.091, 4.685, 10.42], [3.208, 1.938, 12.457], [2.081, 8.043, 5.443], [0.166, 2.857, 7.04], [4.703, 9.292, 6.033], [2.853, 4.558, 9.648], [6.062, 10.117, 6.545], [10.09, 9.16, 5.134], [3.798, 7.199, 14.898], [6.029, 2.026, 8.66], [2.809, 6.958, 13.673], [9.2, 10.286, 5.909], [0.799, 9.413, 9.308], [1.468, 3.782, 9.282], [0.566, 9.814, 10.846], [9.614, 5.577, 7.571], [10.057, 0.552, 11.144], [4.196, 3.193, 12.19], [9.674, 2.346, 9.368], [6.267, 6.156, 8.1], [2.725, 6.12, 10.113], [4.55, 5.86, 6.19], [2.049, 10.288, 11.37], [10.116, 6.56, 5.203], [7.469, 5.895, 5.884], [5.995, 3.833, 6.661], [8.076, 2.392, 7.118], [6.104, 0.551, 9.373], [3.639, 8.518, 10.496], [9.087, 5.544, 5.994], [8.886, 1.463, 10.481], [3.85, 4.76, 8.361], [10.163, 8.528, 11.356], [9.625, 6.216, 12.138], [5.421, 6.653, 10.455], [9.545, 7.098, 10.785], [6.465, 2.39, 7.143], [8.301, 2.553, 11.504], [0.15, 6.552, 9.723], [5.005, 9.868, 16.897], [6.648, 5.181, 20.365], [8.676, 1.089, 19.905], [4.99, 1.339, 21.952], [8.482, 2.6, 23.531], [10.098, 2.571, 19.598], [1.532, 6.545, 19.777], [4.979, 6.448, 16.278], [6.728, 3.752, 23.96], [1.664, 5.383, 18.164], [5.178, 6.681, 19.827], [10.228, 5.186, 22.429], [8.436, 1.397, 17.977], [4.99, 6.588, 21.947], [10.235, 1.31, 23.906], [1.479, 1.344, 21.948], [4.984, 7.848, 23.528], [6.331, 10.569, 16.299], [4.616, 10.388, 18.376], [10.238, 9.001, 23.958], [8.486, 9.316, 22.145], [4.987, 9.315, 22.14], [3.557, 7.826, 19.643], [1.41, 2.804, 17.82], [4.983, 2.601, 23.531], [9.182, 6.887, 17.797], [3.2, 4.195, 18.402], [8.431, 1.314, 14.187], [8.989, 3.189, 14.185], [6.754, 10.924, 20.291], [1.48, 2.601, 23.53], [8.049, 2.908, 16.131], [1.479, 4.068, 22.139], [1.482, 7.852, 23.525], [3.086, 10.64, 20.369], [1.662, 8.062, 13.333], [9.828, 3.053, 17.54], [6.739, 1.31, 23.903], [4.982, 4.062, 22.136], [3.232, 6.559, 23.891], [10.235, 10.438, 22.432], [8.478, 6.594, 21.948], [3.231, 5.182, 22.426], [8.48, 4.067, 22.141], [1.474, 6.592, 21.945], [5.798, 2.719, 18.676], [3.284, 5.292, 20.236], [1.094, 8.263, 19.06], [1.885, 1.24, 16.437], [6.928, 7.475, 19.345], [3.232, 8.998, 23.957], [3.206, 2.6, 19.72], [4.945, 1.299, 19.754], [10.22, 5.667, 20.28], [6.733, 6.559, 23.904], [5.737, 4.223, 16.011], [6.732, 9.0, 23.962], [8.205, 0.724, 16.025], [6.738, 10.434, 22.434], [8.49, 1.343, 21.95], [1.446, 1.555, 19.761], [8.301, 6.038, 19.649], [6.731, 5.185, 22.431], [5.108, 8.247, 17.013], [10.23, 3.752, 23.958], [3.232, 1.309, 23.899], [8.484, 7.848, 23.532], [3.231, 3.75, 23.956], [3.285, 4.912, 16.179], [10.298, 10.598, 20.299], [1.485, 9.318, 22.134], [10.229, 6.56, 23.901], [3.236, 10.434, 22.432], [9.796, 6.941, 14.956], [3.671, 10.236, 15.982], [7.033, 6.718, 15.854], [8.704, 9.195, 16.204], [10.357, 1.409, 16.279], [4.275, 9.782, 12.737], [1.609, 2.05, 13.367], [4.782, 1.728, 14.59], [2.606, 9.304, 19.129], [0.243, 6.905, 13.35], [1.682, 5.722, 13.985], [8.644, 7.425, 16.221], [0.143, 2.992, 13.163], [10.282, 4.212, 15.811], [4.167, 4.091, 13.587], [1.522, 4.65, 15.49], [4.292, 3.27, 15.327], [3.682, 10.654, 14.158], [1.805, 10.762, 18.183], [1.87, 0.543, 14.409], [6.859, 3.542, 17.481], [3.764, 2.452, 16.91], [4.824, 5.587, 18.118]]}, "run_times": ["melt and quench of 2 cells with the learned potential PET-MAD, 64 runs (167 atoms): 2,090 to 6,713 s each on 4 vCPUs (AMD EPYC, Intel Xeon).", "r²SCAN relaxation, 127 runs (167 atoms): 114 to 1,337 s each on 16 vCPUs (AMD EPYC, Intel Xeon).", "HSE06 single point, 4 runs (167 atoms): 432 to 1,443 s each on 16 vCPUs (AMD EPYC, Intel Xeon)."]}